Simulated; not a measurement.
{"formula": "LaBi3Te6", "space_group": "P2_1/m", "property": "point defect", "of": {"defect": "La vacancy"}, "method": {"name": "HSE06 supercell at one k-point, with the atoms held where r²SCAN+rVV10 left them after a search in PBEsol, and corrected for its size", "program": "VASP 6.6.1, with our DFT code for the band gap and the permittivities, and pydefect 0.10.1 for the correction"}, "notes": ["Charges from +1 to −3 were calculated, in a supercell of 60 atoms whose images lie 13.1 Å apart. There, at one mean-value k-point, away from Γ, VASP relaxed 37 defect structures with PBEsol, and then, with r²SCAN+rVV10, the best at each charge that the defect held. A relaxation stops, often at its first step in the second functional, once it is predicted to gain under 4 meV more in the first or 8 meV in the second, and that gain is counted. One that runs out of steps may have up to 50 meV left. The size correction (after Kumagai and Oba) uses a static permittivity of 25 to 43 by axis.", "At a charge of −1 or above, the vacancy's holes can bond the anions around it in many ways. So further starting structures brought those anions together, or moved one towards the empty site. The most promising new structures, if any, were also relaxed in r²SCAN+rVV10, and count where it finds them clearly lower. A still lower one isn't ruled out.", "Only the nearest neighbours are listed, so longer bonds may be left out.", "The remaining notes are on the crystal's structure and ground state.", "The ground state's band edges weren't searched for again with spin–orbit coupling, so its gap with that may be too wide. The ground state's two gaps alone don't show whether spin–orbit coupling has inverted the bands.", "Without spin–orbit coupling, the gap in r²SCAN+rVV10 of a compound of Pb, Bi or Po can be far wider than the real one, as it is in PbTe and Bi₂Te₃.", "With spin–orbit coupling a gap in r²SCAN+rVV10 is usually too narrow, unless the bands are inverted, so it needn't be nearer the real one than the gap without."], "values": {"host_band_gap_eV": 1.13, "stable_charges": [1, -1, -3], "transition_levels": [{"charges": "+1/-1", "above_valence_band_eV": 0.13, "below_conduction_band_eV": 1.0}, {"charges": "-1/-3", "above_valence_band_eV": 0.38, "below_conduction_band_eV": 0.75}]}, "structure": {"cell": {"a": 13.141, "b": 4.403, "c": 13.132, "beta": 110.34}, "sites": [["La", "2e", 0.1959, 0.25, 0.0437], ["Bi", "2e", 0.3423, 0.25, 0.4501], ["Bi", "2e", 0.6028, 0.25, 0.1483], ["Bi", "2e", 0.9598, 0.25, 0.6953], ["Te", "2e", 0.1217, 0.25, 0.4759], ["Te", "2e", 0.2342, 0.25, 0.8005], ["Te", "2e", 0.5626, 0.25, 0.3862], ["Te", "2e", 0.6011, 0.25, 0.9201], ["Te", "2e", 0.7577, 0.25, 0.7478], ["Te", "2e", 0.9721, 0.25, 0.1081]], "relaxed_in": "r²SCAN+rVV10", "starting_structure": "a calculated one from the Alexandria database"}, "ground_state": {"method": "r²SCAN+rVV10", "program": "our DFT code", "energy_above_hull_meV_per_atom": 27, "magnetic_order": "none"}, "notes_on_the_results": {"notes": ["VASP then ran HSE06 on five of the defect's structures and on the perfect cell, with the atoms held. Those are the states that were stable in r²SCAN or might become so, and the hybrid hasn't tested any other charge. The valence-band top is the perfect cell's highest level, moved by r²SCAN's step from its k-point to the true top, and the gap of 1.1 eV is HSE06's by our DFT code. These values leave out spin–orbit coupling, which narrows the ground state's gap by 0.79 eV.", "As the Fermi level rises through the gap, the defect's charge goes from +1 to −1, then −3. (+1/−1) lies 0.13 eV above the valence-band top and 1.00 eV below the conduction-band bottom. It takes more than one electron at once (negative U), and there the charge 0 lies 0.12 eV higher by a hydrogen-like estimate. (−1/−3) lies 0.38 eV above the valence-band top and 0.75 eV below the conduction-band bottom. It takes more than one electron at once (negative U), and there the charge −2 lies 0.16 eV higher.", "Counting from the valence-band top, the study from r²SCAN+rVV10's energies, in the same gap, has (+1/−1) at 0.06 eV; (−1/−3) at 0.30 eV.", "At a charge of −3, its 8 nearest Te (at first 3.26 to 3.40 Å away) move by up to 0.4 Å outwards. At a charge of −1, its 8 nearest Te (at first 3.26 to 3.40 Å away) move by up to 0.4 Å outwards and 0.6 Å inwards, and two Te have formed a bond of 2.85 Å. At a charge of +1, one Te atom nearby moves 2.5 Å towards the site, and then has 3 Te at 2.82 to 3.06 Å."], "on_the_method": {"known_error": "This sort of defect wasn't checked systematically, but donors' levels deeper than 0.1 eV were 0.3 eV from measured ones on average, and anion vacancies' 0.5 eV."}}, "run_times": {"this_property": ["Our DFT code, r²SCAN single point (20 atoms, 18 k-points): 17 s on 4 vCPUs (AMD EPYC).", "Our DFT code, r²SCAN single point (20 atoms, 56 k-points): 16 s on 16 vCPUs (AMD EPYC).", "Our DFT code, r²SCAN single point with band energies, 4 runs (20 atoms): from 13 s (36 k-points, bands at 4 k-points) to 28 s (18 k-points, bands at 45 k-points) on 16 vCPUs (AMD EPYC), summing to 90 s.", "Our DFT code, HSE06 single point with band energies (20 atoms, 18 k-points, bands at 3 k-points): 6.2 min on 32 vCPUs (AMD EPYC).", "Our DFT code, r²SCAN DFPT Γ-point phonons, permittivity and Born charges with their ground state (20 atoms, 36 k-points, 256-point k-mesh for the field's response in a reduced basis): 54 min on 16 vCPUs (AMD EPYC).", "Our DFT code, r²SCAN DFPT permittivity and Born charges with their ground state (20 atoms, 140 k-points, further k-points of its own for the field's response): 6.6 min on 16 vCPUs (AMD EPYC).", "pydefect, finite-size charge corrections, 47 runs: 2 to 3 s each on 4 vCPUs (Intel Xeon), summing to 1.7 min.", "Its runs, timed or not, include those on the perfect crystal, and the semilocal search for the defect's structures."]}}